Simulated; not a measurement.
{"formula": "La3Al", "space_group": "Pmmn", "property": "optical response and colour of a metal", "method": {"name": "r²SCAN", "program": "dft", "known_error": "In our tests on 21 metals, its reflectance near 633 nm missed the measured one by 4 percentage points in the median, but by 19 to 28 in copper, TiN and AuAl₂, and in an earlier test by 38 in VN."}, "notes": ["The spectrum is that of independent particles, without local fields or spin–orbit coupling. The free electrons' damping isn't calculated, but taken as 0.1 eV. The transitions between bands are smeared by 0.1 eV, and their lifetimes, which would smooth peaks and dips, are left out.", "A reflectance is a flat surface's at normal incidence, and the colour is that of its mirror reflection in daylight. They and ε are means over polarisations. The film is free-standing and has that mean ε, and the sunlight is AM1.5G. The sphere is far smaller than the wavelength, and a value for a range is a mean over photon energy.", "r²SCAN misplaces the f levels of La, so the transitions from or to them are unreliable.", "The lowest plasmon is taken as the first energy at which ε₁ rises through zero with an ε₂ under 2, or under 5 if that zero is sharp. The strongest peak of energy loss can lie far higher. Over 8 eV ε₁ often grazes zero, so the plasmon can be many eV wide, and another zero could have counted. Its energy hasn't been tested against measurement."], "caution": "The crystal's structure or ground state is in some doubt; see the notes after the results.", "structure": {"origin_choice": 2, "cell": {"a": 5.464, "b": 7.151, "c": 6.287}, "sites": [["La", "2a", 0.25, 0.25, 0.1154], ["La", "4e", 0.25, 0.0027, 0.6889], ["Al", "2b", 0.25, 0.75, 0.1856]], "relaxed_in": "r²SCAN", "starting_structure": "a calculated one from the Alexandria database"}, "values": {"unscreened_plasma_energy_of_free_electrons_eV": 3.34, "least_unscreened_plasma_energy_over_polarisations_eV": 2.9, "polarisation_of_plasmon_and_onset": "along b", "lowest_plasmon_eV": 11.19, "interband_onset_eV": null, "reflectance_percent": {"450 nm": 66, "550 nm": 67, "633 nm": 65, "650 nm": 65}, "permittivity_at_633_nm": {"ε1": -8.5, "ε2": 29}, "interband_ε2": {"0.5 eV": 73, "0.75 eV": 55, "1 eV": 43, "1.25 eV": 43, "1.5 eV": 39, "2 eV": 29, "3 eV": 12, "5 eV": 5.1}, "plasmonic_quality_−ε1/ε2_at_633_nm": 0.29, "colour_CIELAB": {"L*": 85, "a*": -2, "b*": 1, "C*": 2}, "sunlight_absorbed_by_an_opaque_piece_percent": 34, "daylight_through_a_10_nm_film_percent": 16, "width_of_hyperbolic_range_eV": 0.0, "absorption_of_a_small_sphere_in_water_um2_per_um3": {"400 to 700 nm": 13, "700 to 1350 nm": 3.6}, "mean_interband_ε2_from_800_to_2500_nm": 49}, "ground_state": {"method": "r²SCAN", "program": "dft", "energy_above_hull_meV_per_atom": 26, "magnetic_order": "none"}, "notes_on_the_results": {"notes": ["The free electrons' plasma energy is 3.34 eV (2.9 along a, 3.8 along b and 3.2 along c). The plasmon is given for light polarised along b, where the crystal conducts best. That polarisation's ε₁ first rises through zero at 0.99 eV, but with an ε₂ of 45 that is too damped to count as a plasmon. The lowest zero that is sharp, or has little loss, is the plasmon at 11.19 eV.", "For light polarised along b, the ε₂ of the transitions between bands is already over 1 at 0.3 eV, the lowest energy that is looked at, so no onset is given. A clear window, in which it stays under 1 just above the plasmon, is looked for only where the plasmon lies under 5 eV.", "At 633 nm, depending on the polarisation, it reflects 64% along a, 65% along b and 67% along c, a contrast of 3 points.", "The absorption of a small sphere of it in water has no strong, clear peak between 0.5 and 5 eV, but rises to 109 μm² per μm³ by 5 eV. The sphere's plasmon needs ε₁ near −3.5 and a small ε₂.", "From 0.33 eV to 0.71 eV, ε₁ is negative for one polarisation and positive for another, and that is the widest of several such stretches. But to count as hyperbolic it has to be larger in size than ε₂ in both, and no such range is 0.05 eV wide. Within that stretch it comes nearest at 0.42 eV, where ε is 14 + 102i along a, −48 + 87i along b and −5.0 + 77i along c.", "The remaining notes are on the crystal's structure and ground state.", "The crystal lies 26 meV per atom above another structure of this formula, one from the Materials Project in space group P6_3/mmc."]}, "run_times": {"this_property": ["r²SCAN single point with independent-particle optics (8 atoms, 240 k-points, 120-point k-mesh for the optics, 177 bands, k·p interpolation between the k-points): 1.7 min on 4 vCPUs (Intel Xeon)."]}}